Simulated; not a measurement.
{"formula": "K2PbCu2Br6", "space_group": "C2/m", "property": "Bader charges", "method": {"name": "r²SCAN+rVV10, with Bader's analysis of the density", "program": "our DFT code", "known_error": "In our tests on over 100 crystals, our DFT code's and VASP's mean charges of an element differed by 0.01 e in the median, and by about 0.3 e at most, in perchlorates, where our DFT code's match a calculation with all the electrons."}, "notes": ["A Bader charge is not an oxidation state: in a salt it's usually smaller, and in an alloy it also counts how the atoms share the space.", "Our own script averages the atoms' charges, and gives any maximum of the density on a bond between two like atoms of a non-metal or metalloid to those atoms.", "The values leave out spin–orbit coupling.", "The remaining notes are on the crystal's structure and ground state.", "r²SCAN binds monovalent Cu in halides too weakly against divalent Cu and the metal, by 0.3 to 0.5 eV for each Cu atom in our tests against measurement. So it makes the real CuCl, CuBr and CuI unstable, and halides with less Cu too stable.", "r²SCAN+rVV10 puts Cu's and Ag's filled d levels too high, so such a compound's gap is typically 1 to 2 eV too narrow, and can close.", "With spin–orbit coupling a gap in r²SCAN+rVV10 is usually too narrow, so it needn't be nearer the real one than the gap without."], "values": {"mean_charges_e": {"K": 0.87, "Pb": 1.18, "Cu": 0.5, "Br": -0.65}, "mean_basin_volumes_Å3": {"K": 23.9, "Pb": 25.5, "Cu": 16.2, "Br": 40.3}}, "structure": {"cell": {"a": 13.268, "b": 7.785, "c": 7.823, "beta": 119.98}, "sites": [["K", "4i", 0.2354, 0, 0.7031], ["Pb", "2a", 0, 0, 0], ["Cu", "4i", 0.4591, 0, 0.3124], ["Br", "4i", 0.2543, 0, 0.1311], ["Br", "8j", 0.0677, 0.2526, 0.3303]], "relaxed_in": "r²SCAN+rVV10", "starting_structure": "a calculated one from the Alexandria database"}, "ground_state": {"method": "r²SCAN+rVV10", "program": "our DFT code", "energy_above_hull_meV_per_atom": 68, "magnetic_order": "none"}, "run_times": {"this_property": ["Our DFT code, r²SCAN+rVV10 single point with Bader charges (11 atoms, 5×5×5 k-mesh): 12 s on 16 vCPUs (Intel Xeon)."]}}